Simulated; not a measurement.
{"material": "amorphous SiO₂/largely crystalline HfO₂ with an oxide layer of 75% Al and 25% Te", "family": "dipole layers between amorphous silica and largely crystalline hafnia", "design": {"dopant": "Al", "codopant": "Te", "share": 25}, "added_cations_1e14_per_cm2": {"Al": 5.44, "Te": 1.81}, "method": "Learned potentials made this structure. NEP89 quenched the two films, and PET-MAD relaxed them, and then, with every mass set to 25 u, melted the middle of the stack at 5000 K, held it at 3200 K for 4.5 ps, cooled it to 1400 K in 9 ps and then to 100 K, and relaxed it. r²SCAN at 500 eV (PAW, Γ point, dipole correction) then relaxed it for up to 12 steps, towards 0.12 eV/Å. Atoms tagged 0 stayed where the potentials put them, and those tagged 2 moved as one body. The undoped stacks' and crystalline oxides' values were calculated beforehand in the DFT code, with the same PAW files. A threshold shift is the vacuum step of a blank, which is the same stack with a layer of HfO₂, less this stack's.", "check_against_measurements": "This method missed its check: for six elements, differences between mean shifts were 0.32 V off, where 0.25 was allowed and predicting no change gives 0.44. That supports a large change's direction, and not its size. The other quantities are unchecked. Measured with Al alone, in other stacks: +40 mV for each 10¹⁴/cm² (Suarez-Segovia et al., IEEE Electron Device Letters), and +0.12 V for 0.56 nm of its oxide (Zheng et al., IEEE Transactions on Electron Devices, 2022). No measured shift was compared for Te.", "limits": "There is no silicon channel, gate metal or fixed charge, and the layer was put at the interface by hand. The potentials have no explicit long-range electrostatics. PET-MAD's energies favour large dipoles more than r²SCAN's do, so it probably exaggerates differences between layers. The slab's free faces can set its gap. The melt's height is fixed by an assumed volume for each oxide, which the added thickness mostly repeats.", "note": "This is one small glass. Its step scatters from glass to glass by 0.6 to 1.2 V, depending on the layer, so only the mean of many is a prediction. A state's shares are as the DFT code divides it among the atoms, and another division would give other shares.", "zero_of_the_shifts": "The blank only adds HfO₂ to HfO₂, which should shift nothing, yet its vacuum step lies 0.26 ± 0.05 V from that of the stack with no layer, for an unknown cause. So the zero of these shifts is unsure by about that much, and those from the blank were mostly more negative than the measured ones. This layer's mean shift is negative from the blank and positive from the stack with no layer, so the calculation doesn't show which way it moves a threshold.", "threshold_shift_of_all_cells_V": {"mean": -0.056, "standard_error": 0.079, "cells": 127, "mean_from_the_stack_with_no_layer": 0.21}, "r2SCAN": {"vacuum_step_hafnia_less_silica_eV": -1.583, "slab_gap_eV": 3.474, "highest_filled_state_shares": {"O": 0.95, "Si": 0.03, "Hf": 0.0, "Al": 0.01, "Te": 0.0}, "lowest_empty_state_shares": {"O": 0.46, "Si": 0.03, "Hf": 0.06, "Al": 0.01, "Te": 0.44}, "threshold_shift_V": 1.129, "largest_force_left_eV_per_angstrom": 0.89, "dopants": {"Al": {"effective_coordination_number": 4.22, "oxygen_bond_angstrom": 1.791, "share_of_its_oxygens_on_Si": 0.42, "share_of_its_oxygens_on_Hf": 0.62}, "Te": {"effective_coordination_number": 2.9, "oxygen_bond_angstrom": 1.895, "share_of_its_oxygens_on_Si": 0.33, "share_of_its_oxygens_on_Hf": 0.5}}, "Si_O_Si_bridges": 41, "oxygens_on_one_Si": 15, "O_O_bonds": 0}, "structure_from_the_learned_potentials": {"cell_angstrom": [10.5, 10.5, 29.0], "elements": "O O Si Si Si O O O Si O O Si O O Si O Si O Si Si O O O O O Si O Si O O O O Si O Si Si O O Si O O O O Si O O O O O O Si O O Si O O O O O O Si O Si O Si Si O O O Si Si O O O O O O O Hf O O Hf O Hf O Hf Hf O Hf O Hf Hf O O Hf O O O Hf O O O O O O Hf O O Hf O O Hf O O Hf O Hf O Hf O Hf Hf Hf O Hf O Hf O O O Hf O O O O O O O O O Hf O O Hf O Al O O O O O Al O O Al O O Al Te O O Al Al Te O", "tags": "111000111001100110111010000111100000001000100111101011110011111010111000221111211121221112211211222122211221112111112111122122111212121122111112111111111111111111111", "positions_angstrom": [[5.082, 6.38, 12.843], [1.45, 3.184, 14.97], [2.257, 7.827, 10.246], [5.177, 0.056, 6.835], [10.236, 8.836, 7.221], [8.065, 0.122, 8.534], [5.641, 2.549, 12.347], [0.246, 3.264, 11.461], [8.697, 6.431, 13.314], [1.141, 4.42, 7.614], [4.697, 5.555, 5.654], [0.528, 1.909, 14.6], [9.7, 2.565, 13.669], [2.021, 5.082, 5.25], [1.091, 3.98, 6.048], [2.537, 9.094, 9.262], [8.921, 8.788, 15.304], [6.965, 6.523, 6.798], [9.062, 10.068, 9.661], [4.704, 4.192, 9.288], [1.459, 6.606, 9.48], [5.476, 10.496, 8.398], [8.142, 6.79, 9.198], [4.266, 1.364, 6.436], [8.49, 2.088, 6.805], [3.159, 6.142, 5.78], [2.283, 10.496, 5.464], [5.358, 1.094, 9.604], [1.636, 0.68, 10.633], [0.907, 0.902, 13.084], [5.219, 5.007, 10.591], [9.384, 10.019, 6.425], [2.674, 8.983, 5.978], [4.204, 9.258, 6.555], [2.622, 1.268, 6.448], [8.585, 3.684, 6.461], [8.774, 4.814, 7.642], [2.877, 6.382, 7.367], [2.587, 0.22, 9.417], [6.706, 0.15, 6.228], [2.934, 7.616, 5.096], [1.292, 8.655, 6.809], [3.909, 8.746, 16.843], [8.154, 0.487, 6.956], [1.854, 2.555, 5.87], [8.248, 9.038, 10.587], [3.599, 7.138, 10.805], [7.169, 5.201, 17.427], [4.942, 2.611, 9.238], [9.471, 7.399, 7.028], [5.825, 6.504, 14.279], [7.084, 4.106, 5.87], [6.104, 7.518, 10.679], [9.538, 3.677, 12.44], [9.676, 5.143, 13.142], [6.921, 2.471, 14.908], [10.009, 3.853, 5.615], [5.543, 4.683, 8.018], [3.98, 0.515, 10.239], [8.329, 6.789, 11.807], [7.708, 7.542, 10.542], [7.385, 5.963, 14.149], [7.084, 2.042, 11.82], [2.164, 1.002, 8.008], [5.007, 6.478, 11.24], [2.068, 5.464, 8.43], [9.55, 0.761, 10.578], [3.119, 4.505, 9.2], [9.272, 7.76, 14.088], [8.352, 6.4, 7.66], [6.032, 5.204, 6.544], [10.206, 9.215, 8.801], [9.277, 3.194, 22.259], [1.771, 10.055, 21.64], [9.157, 0.331, 18.253], [4.644, 3.41, 17.348], [9.837, 5.6, 16.216], [5.04, 0.339, 14.27], [3.213, 8.455, 22.089], [8.299, 7.924, 16.571], [7.509, 4.073, 20.096], [8.089, 8.967, 18.547], [9.855, 8.539, 23.904], [5.894, 3.366, 21.312], [1.801, 1.46, 23.565], [2.982, 1.419, 21.902], [3.01, 2.458, 16.218], [5.129, 5.399, 21.021], [5.442, 1.327, 18.315], [4.03, 3.237, 22.055], [8.588, 1.276, 22.055], [0.502, 0.022, 19.924], [2.889, 8.066, 20.097], [6.712, 4.611, 22.8], [5.902, 10.12, 21.081], [8.702, 6.781, 18.884], [9.668, 6.889, 22.018], [7.114, 7.602, 23.83], [5.839, 6.475, 22.879], [9.719, 1.469, 15.625], [9.782, 10.03, 21.764], [1.406, 3.411, 21.766], [1.882, 8.507, 23.719], [6.725, 2.001, 22.37], [2.273, 9.099, 14.231], [0.528, 6.781, 23.479], [1.625, 6.67, 21.78], [9.81, 1.652, 20.359], [6.535, 5.932, 19.439], [2.622, 4.704, 20.076], [1.794, 4.886, 23.788], [5.609, 9.718, 15.737], [4.146, 0.839, 16.803], [8.105, 3.352, 11.728], [6.102, 3.916, 16.149], [6.931, 1.201, 19.928], [8.621, 5.098, 22.02], [5.816, 8.029, 14.781], [8.416, 2.414, 18.914], [4.741, 2.79, 19.652], [4.303, 8.092, 18.706], [2.925, 5.031, 22.08], [0.413, 3.243, 23.46], [0.981, 5.84, 18.401], [8.284, 8.398, 22.425], [9.797, 1.278, 23.747], [1.007, 3.446, 19.652], [10.124, 4.918, 20.478], [10.305, 9.433, 15.902], [7.281, 10.192, 22.423], [2.044, 9.362, 16.232], [9.818, 5.069, 23.8], [1.592, 0.888, 15.612], [5.298, 8.246, 21.642], [7.351, 6.647, 21.33], [6.286, 7.795, 18.69], [3.843, 6.622, 23.14], [4.209, 10.379, 22.327], [1.969, 1.566, 20.099], [7.658, 9.073, 20.405], [0.265, 6.772, 20.0], [6.594, 10.138, 17.476], [2.308, 3.482, 17.91], [0.589, 10.128, 23.353], [10.282, 8.652, 19.49], [3.815, 4.224, 18.803], [1.582, 8.538, 11.629], [6.706, 1.209, 10.461], [7.012, 2.426, 17.529], [5.219, 5.515, 15.365], [1.239, 10.378, 17.921], [8.253, 1.336, 14.481], [4.583, 5.914, 18.571], [7.735, 1.002, 12.854], [8.547, 6.255, 17.194], [4.362, 3.016, 14.896], [1.497, 7.467, 16.43], [5.418, 2.005, 13.951], [2.401, 10.017, 12.62], [7.889, 10.041, 15.052], [4.72, 10.096, 19.378], [0.334, 1.542, 11.362], [10.327, 0.426, 16.921], [1.178, 5.619, 16.536], [10.098, 3.119, 18.216]]}, "structure_after_r2SCAN": {"cell_angstrom": [10.5, 10.5, 29.0], "elements": "O O Si Si Si O O O Si O O Si O O Si O Si O Si Si O O O O O Si O Si O O O O Si O Si Si O O Si O O O O Si O O O O O O Si O O Si O O O O O O Si O Si O Si Si O O O Si Si O O O O O O O Hf O O Hf O Hf O Hf Hf O Hf O Hf Hf O O Hf O O O Hf O O O O O O Hf O O Hf O O Hf O O Hf O Hf O Hf O Hf Hf Hf O Hf O Hf O O O Hf O O O O O O O O O Hf O O Hf O Al O O O O O Al O O Al O O Al Te O O Al Al Te O", "tags": "111000111001100110111010000111100000001000100111101011110011111010111000221111211121221112211211222122211221112111112111122122111212121122111112111111111111111111111", "positions_angstrom": [[4.478, 6.149, 12.845], [0.951, 2.478, 15.293], [2.23, 7.775, 10.203], [5.177, 0.056, 6.835], [10.236, 8.836, 7.221], [8.065, 0.122, 8.534], [5.324, 1.841, 12.6], [-0.063, 2.962, 11.732], [8.456, 6.09, 13.236], [1.141, 4.42, 7.614], [4.697, 5.555, 5.654], [0.001, 1.252, 14.77], [9.373, 2.129, 13.907], [2.021, 5.082, 5.25], [1.091, 3.98, 6.048], [2.434, 9.091, 9.29], [8.369, 8.044, 15.584], [6.965, 6.523, 6.798], [8.981, 9.948, 9.667], [4.704, 4.135, 9.268], [1.411, 6.556, 9.471], [5.476, 10.496, 8.398], [8.044, 6.659, 9.21], [4.266, 1.364, 6.436], [8.49, 2.088, 6.805], [3.159, 6.142, 5.78], [2.283, 10.496, 5.464], [5.287, 1.025, 9.636], [1.525, 0.652, 10.666], [0.583, 0.432, 13.216], [5.175, 4.884, 10.627], [9.384, 10.019, 6.425], [2.674, 8.983, 5.978], [4.204, 9.258, 6.555], [2.622, 1.268, 6.448], [8.585, 3.684, 6.461], [8.774, 4.814, 7.642], [2.877, 6.382, 7.367], [2.479, 0.222, 9.457], [6.706, 0.15, 6.228], [2.934, 7.616, 5.096], [1.292, 8.655, 6.809], [3.126, 7.938, 17.052], [8.154, 0.487, 6.956], [1.854, 2.555, 5.87], [8.121, 8.877, 10.5], [3.661, 7.16, 10.617], [6.458, 4.324, 17.609], [5.008, 2.566, 9.251], [9.471, 7.399, 7.028], [5.409, 5.872, 14.164], [7.084, 4.106, 5.87], [6.194, 7.22, 11.079], [9.206, 3.226, 12.721], [9.288, 4.716, 13.375], [6.334, 1.461, 15.178], [10.009, 3.853, 5.615], [5.543, 4.683, 8.018], [3.883, 0.505, 10.224], [8.656, 6.642, 11.754], [7.732, 7.343, 10.619], [6.923, 5.801, 13.589], [6.824, 1.522, 12.072], [2.164, 1.002, 8.008], [4.876, 6.327, 11.29], [2.068, 5.464, 8.43], [9.404, 0.531, 10.729], [3.122, 4.476, 9.169], [8.934, 7.206, 14.33], [8.352, 6.4, 7.66], [6.032, 5.204, 6.544], [10.206, 9.215, 8.801], [8.592, 2.134, 22.444], [1.086, 8.995, 21.825], [8.443, -0.67, 18.483], [3.847, 2.968, 17.352], [9.142, 4.606, 16.437], [4.48, -0.56, 14.336], [2.529, 7.395, 22.273], [7.758, 7.038, 16.758], [6.84, 3.083, 20.297], [7.447, 7.993, 18.748], [9.171, 7.479, 24.088], [5.196, 2.351, 21.467], [1.117, 0.4, 23.75], [2.298, 0.359, 22.087], [2.445, 1.676, 16.417], [4.428, 4.359, 21.219], [4.831, 0.287, 18.562], [3.346, 2.177, 22.239], [7.904, 0.216, 22.239], [-0.157, -1.022, 20.095], [2.222, 7.114, 20.279], [6.028, 3.551, 22.984], [5.212, 9.054, 21.313], [8.032, 5.799, 19.072], [8.983, 5.829, 22.202], [6.43, 6.542, 24.015], [5.154, 5.415, 23.063], [9.154, 0.655, 15.677], [9.097, 8.97, 21.948], [0.722, 2.351, 21.95], [1.198, 7.447, 23.903], [6.003, 0.934, 22.502], [1.751, 8.525, 14.346], [-0.157, 5.721, 23.663], [0.94, 5.61, 21.965], [9.181, 0.646, 20.585], [5.84, 4.988, 19.614], [1.883, 3.708, 20.26], [1.109, 3.826, 23.973], [4.903, 8.881, 15.942], [3.653, 0.046, 16.965], [7.746, 2.889, 12.082], [5.478, 3.01, 16.261], [6.341, 0.202, 20.122], [7.937, 4.038, 22.204], [5.176, 7.114, 15.211], [7.739, 1.396, 19.137], [4.125, 1.924, 19.684], [3.6, 7.161, 18.853], [2.24, 3.971, 22.264], [-0.271, 2.183, 23.644], [0.425, 5.097, 18.454], [7.599, 7.338, 22.61], [9.113, 0.218, 23.932], [0.374, 2.311, 19.835], [9.449, 3.818, 20.503], [9.647, 8.789, 16.247], [6.596, 9.132, 22.608], [1.263, 8.604, 16.355], [9.133, 4.009, 23.984], [1.024, 0.156, 15.808], [4.614, 7.186, 21.826], [6.667, 5.606, 21.518], [5.602, 6.857, 18.876], [3.159, 5.562, 23.325], [3.525, 9.319, 22.511], [1.346, 0.514, 20.306], [6.992, 8.037, 20.602], [-0.394, 5.718, 20.143], [5.927, 9.176, 17.671], [1.643, 2.438, 18.187], [-0.095, 9.068, 23.538], [9.654, 7.621, 19.675], [3.101, 3.349, 18.961], [1.469, 8.274, 11.625], [6.575, 0.961, 10.566], [6.305, 1.547, 17.796], [5.202, 4.485, 14.99], [0.592, 9.543, 18.15], [7.654, 0.387, 14.713], [3.852, 5.072, 18.84], [7.478, 0.368, 13.002], [7.864, 5.345, 17.36], [3.828, 2.087, 15.042], [0.695, 6.67, 16.322], [4.911, 1.123, 14.085], [2.102, 9.589, 12.881], [7.235, 9.186, 15.265], [4.058, 9.157, 19.606], [0.191, 1.286, 11.499], [9.693, -0.082, 17.278], [0.487, 4.84, 16.58], [9.563, 1.624, 18.25]]}, "run_times": ["melt and quench of 2 cells with the learned potential PET-MAD, 64 runs (165 atoms): 1,908 to 4,987 s each on 4 vCPUs (AMD EPYC, Intel Xeon).", "r²SCAN relaxation, 128 runs (165 atoms): 108 to 736 s each on 16 vCPUs (AMD EPYC, Intel Xeon).", "HSE06 single point, 4 runs (165 atoms): 373 to 729 s each on 16 vCPUs (AMD EPYC, Intel Xeon)."]}